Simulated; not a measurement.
{"formula": "Tl2HfSe3", "space_group": "P2_1/m", "property": "lattice thermal conductivity", "of": {"temperature_K": 300}, "method": {"name": "the phonons' Boltzmann equation with three-phonon, four-phonon and isotope scattering, and wave-like tunnelling between branches, on forces from r²SCAN+rVV10", "program": "The DFT code, phono3py 4.13 and FourPhonon 1.3, with our own scripts for the force constants", "known_error": "In our test of r²SCAN near 300 K on 44 crystals that are bonded in three dimensions, it lay typically 13% above single crystals' measured values and 50% above polycrystals', and one in ten was off by a factor of 2."}, "notes": ["The conductivity is a mean over directions, for the perfect lattice as it is at 0 K, whether or not that survives to this temperature.", "The force constants were fitted to the forces in 118 randomly displaced supercells, with Born charges found by perturbation theory with r²SCAN.", "The strongest bonds set the cubic forces' share, which says little of a loosely held atom.", "The carriers' medians are weighted by the heat that each mode carries, and that of the free path needn't be the product of the other two. These medians follow whichever modes still carry the heat, so more scattering can raise them.", "The carriers' speed along a direction is only its part that way, and the figures that name no direction are of the mean.", "Branches are counted from the lowest at each wavevector.", "The phonons' mesh has 833 wavevectors, and a listed mode's share of the heat is that of all its equivalent wavevectors together. The modes nearest Γ also stand for the longer waves that the mesh misses, so their shares, and those of the lowest frequencies, depend on the mesh.", "Tunnelling between branches is in the conductivity, and is left out of the shares of the heat and of the medians.", "An element's sites are numbered in the order in which the structure lists them.", "Wavevectors q are in the reciprocal axes of the conventional cell.", "The vibrations are calculated without spin–orbit coupling, which can shift them with such heavy atoms.", "The remaining notes are on the crystal's structure and ground state.", "Without spin–orbit coupling, a narrow gap in r²SCAN+rVV10 of a compound of Sb, Te, Hg or Tl can be too wide as well as too narrow.", "With spin–orbit coupling a gap in r²SCAN+rVV10 is usually too narrow, so it needn't be nearer the real one than the gap without."], "structure": {"cell": {"a": 8.146, "b": 3.882, "c": 10.623, "beta": 97.39}, "sites": [["Tl", "2e", 0.0639, 0.25, 0.1587], ["Tl", "2e", 0.7504, 0.25, 0.5038], ["Hf", "2e", 0.4101, 0.25, 0.8345], ["Se", "2e", 0.1307, 0.25, 0.69], ["Se", "2e", 0.4526, 0.25, 0.2891], ["Se", "2e", 0.6913, 0.25, 0.0139]], "relaxed_in": "r²SCAN+rVV10", "starting_structure": "a measured one from the Crystallography Open Database"}, "values": {"conductivity_W_per_m_K": 0.7, "conductivity_by_axis_W_per_m_K": {"a": 0.52, "b": 1.1, "c": 0.45}, "principal_conductivities_W_per_m_K": [0.43, 0.54, 1.1], "isotopically_pure_conductivity_W_per_m_K": 0.71, "conductivity_in_100_nm_grains_W_per_m_K": 0.59, "conductivity_by_axis_within_one_100_nm_grain_W_per_m_K": {"a": 0.43, "b": 0.96, "c": 0.37}, "frequency_below_which_heat_is_carried_in_100_nm_grains_cm-1": {"50%": 27, "90%": 135}, "percent_of_heat_by_the_lowest_three_branches_in_100_nm_grains": 55, "lattice_thermal_diffusivity_mm2_per_s": 0.48, "isochoric_heat_capacity_MJ_per_m3_K": 1.46, "heat_carriers": {"median_free_path_nm": 11, "median_speed_km_per_s": 1.3, "median_lifetime_ps": 9.3, "percent_of_heat_capacity_that_carries_half_the_heat": 1.3}, "heat_carriers_along_the_best_direction": {"median_speed_km_per_s": 1.2, "median_lifetime_ps": 6.3, "percent_of_heat_capacity_that_carries_half_the_heat": 1.8}, "heat_carriers_along_the_worst_direction": {"median_speed_km_per_s": 0.98, "median_lifetime_ps": 12, "percent_of_heat_capacity_that_carries_half_the_heat": 0.27}, "frequency_below_which_heat_is_carried_cm-1": {"50%": 23, "90%": 119}, "percent_of_heat_by_frequency_cm-1": {"0 to 20": 45, "20 to 40": 25, "40 to 60": 8, "60 to 80": 5, "80 to 100": 5, "100 to 120": 3, "120 to 140": 2, "140 to 160": 3, "over 160": 5}, "percent_of_heat_by_branch": {"1": 23, "2": 21, "3": 19, "4": 2, "5": 2, "6": 2, "7 to 36": 31}, "modes_that_carry_the_most_heat": [{"branch": 3, "at": "q = (0, 1/17, 0)", "equivalent_wavevectors": 2, "frequency_cm-1": 15, "speed_km_per_s": 2.8, "lifetime_ps": 59, "percent_of_heat": 4.3}, {"branch": 2, "at": "q = (0, 1/17, 1/7)", "equivalent_wavevectors": 4, "frequency_cm-1": 11, "speed_km_per_s": 2.1, "lifetime_ps": 33, "percent_of_heat": 2.2}, {"branch": 3, "at": "q = (0, 0, 1/7)", "equivalent_wavevectors": 2, "frequency_cm-1": 10, "speed_km_per_s": 2.3, "lifetime_ps": 50, "percent_of_heat": 2.1}, {"branch": 3, "at": "q = (0, 1/17, 1/7)", "equivalent_wavevectors": 4, "frequency_cm-1": 19, "speed_km_per_s": 2.6, "lifetime_ps": 18, "percent_of_heat": 1.9}, {"branch": 1, "at": "q = (1/7, 1/17, 0)", "equivalent_wavevectors": 4, "frequency_cm-1": 11, "speed_km_per_s": 1.5, "lifetime_ps": 47, "percent_of_heat": 1.7}, {"branch": 3, "at": "q = (1/7, 0, 0)", "equivalent_wavevectors": 2, "frequency_cm-1": 16, "speed_km_per_s": 2.8, "lifetime_ps": 18, "percent_of_heat": 1.5}, {"branch": 2, "at": "q = (1/7, 1/17, 1/7)", "equivalent_wavevectors": 4, "frequency_cm-1": 16, "speed_km_per_s": 2.2, "lifetime_ps": 22, "percent_of_heat": 1.5}, {"branch": 3, "at": "q = (1/7, 1/17, 0)", "equivalent_wavevectors": 4, "frequency_cm-1": 20, "speed_km_per_s": 2.3, "lifetime_ps": 16, "percent_of_heat": 1.4}], "heat_capacity_weighted_anharmonic_linewidth_percent_of_frequency": 3.7, "cubic_forces_at_classical_thermal_displacements_percent_of_harmonic": 22, "four_phonon_percent_of_heat_carrying_phonons_scattering": 13, "tunnelling_percent_of_conductivity": 16}, "ground_state": {"method": "r²SCAN+rVV10", "program": "dft", "energy_above_hull_meV_per_atom": 0, "magnetic_order": "none"}, "notes_on_the_results": {"notes": ["The direction of the lowest principal value lies 21° from c.", "The conductivity would be 14% higher without four-phonon scattering, and 1% lower in the relaxation-time approximation.", "Our own correction for the longest sound waves, which phono3py's mesh samples poorly, gives 9% of the conductivity.", "The grains' walls are taken to scatter every phonon. The conductivity in grains includes 0.11 W/(m K) of tunnelling, which was calculated again with the walls' scattering added to the modes' widths. The values by axis within one grain include tunnelling.", "Tunnelling isn't calculated again for the mean values without four-phonon scattering and with one isotope of each element, but is held at 0.11 W/(m K).", "By the fitted force constants, the lowest optical mode at Γ is 29 cm⁻¹, moving the atoms mostly along b, with 92% of its kinetic energy on Tl (47% on Tl2 and 44% on Tl1); and the lowest mode of the waves that double the cell, at q = (1/2, 0, 0), is 18 cm⁻¹, moving the atoms mostly along b, with 51% of its kinetic energy on Tl (39% on Tl2 and 11% on Tl1), 27% on Se (10% on Se1) and 22% on Hf. Under 40 cm⁻¹ the fit can be off by tens of cm⁻¹, and can hide a weak instability. A mode can be low because its atoms are heavy, so these shares needn't show which atom is held most loosely.", "A separate calculation of its harmonic spectrum, by frozen waves, found no imaginary mode at its own wavevectors."]}, "run_times": {"this_property": ["Drawing of randomly displaced supercells: 1 s on 4 vCPUs (Intel Xeon).", "r²SCAN+rVV10 single point, 122 runs: from 10 s (36 atoms, 2×2×2 k-mesh) to 85 s (60 atoms, 2×2×2 k-mesh) on 16 vCPUs, summing to 44 min.", "r²SCAN DFPT permittivity and Born charges with their ground state (12 atoms, 120 k-points, further k-points of its own for the field's response): 9 s on one H100 GPU.", "phono3py and FourPhonon, phonon Boltzmann transport with three-phonon scattering and randomly sampled four-phonon processes, after a fit of force constants to given forces (12 atoms, 833 three-phonon q-points): 5.5 min on 16 vCPUs (Intel Xeon).", "Together these used 13 vCPU-hours and 9 s of an H100."]}}